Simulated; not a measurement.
{"series": "The residual resistivity of Cu (fcc) with Co on sites of Cu", "what_changes": "their number", "about": "These values are gathered from the members' own records, and the series may have further members that aren't given here. A pair of members is compared in the methods that have both. The methods disagree on it if two put it in opposite orders, each by more than any stated margin, and it's otherwise too close to tell if one is within that margin. Signs are counted likewise. A percentage is null where the mean size is within the margin. Agreement between methods doesn't show that they're right.", "quantities": [{"quantity": "the residual resistivity, in µΩ·cm", "methods_and_checks": ["The Kubo–Greenwood formula on plane-wave DFT in VASP, with our own extrapolation from an added scattering rate η to none, in three random supercells of about 200 sites, with their atoms at rest after relaxations by a learned potential and then PBEsol. The cells' scatter leaves a value unsure by several per cent or more, in all the methods alike, so close members' order is unsure. We didn't calculate whether a crystal would hold so much disorder. We compared about 680 of our results with about 3 defects for each 100 sites, in PBEsol, with the dilute limit by another method and program, which they needn't match exactly. In hosts with ample carriers, about 530 defects with no spin gave a median of 0.99 times that limit, with four fifths between 0.78 and 1.22 times, and all between 0.3 and 2.5. Another 70 weak scatterers, whose limit is under 5 µΩ·cm, gave 0.8 to 2.3 times, and 34 that were run with spin 0.2 to 1.9. In semimetals and other hosts with few carriers, 46 gave 0.1 to 3.3 times. That leaves out the cases that we call unresolved and ten whose guests lay in another place, and no larger amount was compared. The functionals share these errors, so their spread is no bound on them. This method narrowly passed its lab check on crystals. r²SCAN (or PBEsol, for three with moments) was off by a factor of 1.32 on average, where our limit for passing is 1.35, against the measured residual resistivities of 21 crystals with 2 to 26% of vacancies or solutes. It gave 0.6 to 1.3 times the measured value, but 3.5 times for one nitride whose perfect crystal is unstable. It put in the right order all ten pairs that differ only in amount, and whose measured values differ by over 20%. None had interstitials or exchanged atoms, and none was of NiAl, TiN, Ru, Mo, Rh or Ir."], "members": [{"member": "2.9 for each 100 of all its sites", "note": "In r²SCAN the cells differ so much that the value is over 15% unsure. Its moments began parallel, and its electrons' spins never flip. Unaligned moments or spin–orbit coupling could raise the value, perhaps severalfold, as in PBEsol one spin conducts 20 times as well as the other. r²SCAN tends to overestimate metals' moments. The methods differ by over 30%.", "PBEsol": 2.8, "r²SCAN": 0.36, "LDA": 4.9}, {"member": "12.0 for each 100 of all its sites", "note": "In r²SCAN the cells differ so much that the value is over 15% unsure. Its moments began parallel, and its electrons' spins never flip. Unaligned moments or spin–orbit coupling could raise the value, perhaps severalfold, as in PBEsol one spin conducts 30 times as well as the other. r²SCAN tends to overestimate metals' moments. The methods differ by over 30%. It rests on only 2 of the three cells.", "PBEsol": 7.3, "r²SCAN": 1.7, "LDA": 13.2}], "agreement": {"margin": 2.0, "all methods": {"on_each_member's_sign": {"agree": 0, "disagree": 0, "too_close_to_tell": 2}, "on_each_pair's_order": {"agree": 0, "disagree": 0, "too_close_to_tell": 1}}, "r²SCAN against PBEsol": {"on_each_member's_sign": {"agree": 0, "disagree": 0, "too_close_to_tell": 2}, "on_each_pair's_order": {"agree": 0, "disagree": 0, "too_close_to_tell": 1}, "mean_difference": -4.02, "mean_absolute_difference_as_percent_of_the_mean_size": 79.6, "mean_absolute_difference_in_changes_between_members_as_percent_of_their_mean_size": 70.2}, "LDA against PBEsol": {"on_each_member's_sign": {"agree": 2, "disagree": 0}, "on_each_pair's_order": {"agree": 1, "disagree": 0}, "mean_difference": 4.0, "mean_absolute_difference_as_percent_of_the_mean_size": 79.2, "mean_absolute_difference_in_changes_between_members_as_percent_of_their_mean_size": 84.4}}}]}